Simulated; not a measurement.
{"formula": "Ag2PbNpI8", "space_group": "P-1", "property": "relaxed structure and formation energy", "method": {"name": "r²SCAN+U (U = 1 eV on Np)", "program": "dft", "known_error": "On 18 oxides and halides of Np and Pu in our tests, each left out of the fit of its elements' energies, it missed measured formation enthalpies by 0.04 eV per atom on average, but, partly against estimated enthalpies, it put some halides 0.05 to 0.27 too low."}, "notes": ["A learned potential took the relaxation's first steps, and DFT finished it. No distortion of lower symmetry was looked for, except any that an order of spins or orbitals brings, so the crystal may be unstable against one.", "The values with spin–orbit coupling rest on a further run, with no atom moved and the spins started along c. All the others leave it out. Without spin–orbit coupling, the formation energy of a compound of Pb or Bi is probably too low.", "The hull is built from a list of measured and predicted phases of these elements, in the same method. Most of those were relaxed by a learned potential and then loosely by DFT, which in a few left the potential's cell as it was.", "The energies of the metals with a U, and of O₂, F₂ and Cl₂, each have a shift that is fitted to measured formation enthalpies.", "In our tests on halides, partly against estimated enthalpies, the method favoured trivalent Np too much, by up to 0.25 eV per atom, which bears on the energy above the hull.", "A label such as I1 counts that element's sites, in the structure's order.", "Our list of phases has no other structure of this formula, so none was compared.", "The moments on neptunium are the spins alone, without the orbital moment, which opposes the spin and is usually as large or larger. The real moments on neptunium, and their order, may be quite different, or they may vanish.", "Neptunium has no stable isotope, so this crystal is radioactive.", "Its gap is called direct or indirect in the zone of the magnetic cell, which is twice as large as the crystal's primitive cell and folds its bands.", "The formation energy isn't corrected for spin–orbit coupling.", "In our tests on NpO₂ and PuO₂, the gap in r²SCAN+U was 0.9 to 1.4 eV too narrow (against the measured gaps in McCleskey et al., J. Appl. Phys. 113, 013515, 2013).", "r²SCAN+U can choose the wrong magnetic order, or give one to a crystal that really has none."], "caution": "Some of these results are doubtful; see the notes after them.", "structure": {"cell": {"a": 7.56, "b": 7.758, "c": 9.25, "alpha": 71.11, "beta": 89.86, "gamma": 79.89}, "sites": [["Ag", "2i", 0.4726, 0.3561, 0.1574], ["Pb", "1a", 0, 0, 0], ["Np", "1b", 0, 0, 0.5], ["I", "2i", 0.1056, 0.2571, 0.1957], ["I", "2i", 0.1267, 0.2314, 0.6698], ["I", "2i", 0.3644, 0.7615, 0.5448], ["I", "2i", 0.397, 0.7522, 0.0877]], "relaxed_in": "r²SCAN+U (U = 1 eV on Np)", "before_relaxation": {"source": "a calculated one from the Alexandria database", "space_group": "P-1", "cell": {"a": 7.621, "b": 7.881, "c": 9.321, "alpha": 72.08, "beta": 89.99, "gamma": 78.96}, "sites": [["Ag", "2i", 0.4613, 0.3521, 0.1678], ["Pb", "1a", 0, 0, 0], ["Np", "1b", 0, 0, 0.5], ["I", "2i", 0.1041, 0.2502, 0.202], ["I", "2i", 0.1234, 0.2246, 0.6736], ["I", "2i", 0.364, 0.7632, 0.5412], ["I", "2i", 0.3977, 0.7454, 0.0812]]}}, "values": {"formation_energy_eV_per_atom": -0.746, "energy_above_hull_meV_per_atom": 34, "band_gap_eV": 0.78, "gap_is_direct": false, "least_direct_gap_eV": 0.82, "density_g_per_cm3": 5.51, "volume_Å3_per_atom": 42.04, "magnetic_order": "antiferromagnetic", "kind_of_order_is_decided_in_this_method": true, "net_moment_μB_per_formula_unit": 0.0, "band_gap_with_spin_orbit_eV": 0.71, "dimensions_of_bonding": 3, "is_polar": false, "nearest_neighbours_Å": {"Ag–I": 2.78, "Np–I": 2.98, "Pb–I": 3.22}, "neighbours": {"Ag": "4 I at 2.78 to 3.00 Å and 1 Ag at 3.12 Å [AgI₄ tetrahedron, angles 101 to 127°]", "Pb": "6 I (2 at 3.22, 2 at 3.24 and 2 at 3.29 Å) [PbI₆ octahedron, angles 82 to 98°]", "Np": "6 I (2 at 2.98, 2 at 3.01 and 2 at 3.07 Å) [NpI₆ octahedron]", "I1": "1 Ag at 3.00 Å, 1 Np at 3.07 Å and 1 Pb at 3.29 Å", "I2": "1 Np at 3.01 Å and 1 Pb at 3.24 Å", "I3": "1 Ag at 2.82 Å and 1 Np at 2.98 Å", "I4": "2 Ag at 2.78 and 2.88 Å (67° apart) and 1 Pb at 3.22 Å"}, "lowest_mixture_of_other_formulas": [{"formula": "AgI", "space_group": "P6_3mc", "share_of_atoms": 0.333, "formation_energy_eV_per_atom": -0.311, "structure_is_from": "the Materials Project"}, {"formula": "NpI3", "space_group": "Cmcm", "share_of_atoms": 0.333, "formation_energy_eV_per_atom": -1.453, "structure_is_from": "the Materials Project"}, {"formula": "PbI2", "space_group": "P-3m1", "share_of_atoms": 0.25, "formation_energy_eV_per_atom": -0.768}, {"formula": "I2", "share_of_atoms": 0.083}], "energy_above_that_mixture_meV_per_atom": 34}, "notes_on_the_results": {"notes": ["Through its 4 I, Ag shares an edge with 1 Ag, and corners with 3 Pb and 2 Np. Through its 6 I, Pb shares edges with 2 Np, and corners with 6 Ag. Through its 6 I, Np shares edges with 2 Pb, and corners with 4 Ag.", "The formation energy is relative to fcc Ag, fcc Pb, Np's fitted energy and solid I₂.", "The spins lie 7.6 Å or more apart and hardly couple, so they would be paramagnetic at all but the lowest temperatures.", "Occupations of the f shells' natural orbitals, out of 1 for each spin, with U = 1 eV on Np: Np, majority 1.00 × 3, 0.26, 0.20, 0.16, 0.00 and minority 0.09, 0.08, 0.07, 0.02 × 3, 0.00. These 5f orbitals are found without spin–orbit coupling, which would mix them, so the real states are combinations of them.", "The electrons with a U may settle in several states, and this is the lowest that a search found in this cell.", "Spin–orbit coupling changes the gap by at most a third, and on average narrows the direct gaps by under a third of the least one, so the bands are taken not to be inverted by it. Its band edges weren't searched for again with spin–orbit coupling, so its gap with that may be too wide."]}, "run_times": {"relaxation_and_ground_state": ["The learned potential PET-OMat, first guess at the structure, which DFT may not use (12 atoms): 8 s on 4 vCPUs (Intel Xeon).", "r²SCAN+U single point, 2 runs (12 atoms, 18 k-points, spin-polarised): 3.1 to 4.5 min each on 4 vCPUs (Intel Xeon).", "r²SCAN+U single point, 17 runs (spin-polarised): from 39 s (12 atoms, 36 k-points, light settings) to 2.3 min (12 atoms, 96 k-points) on 16 vCPUs (Intel Xeon), summing to 19 min.", "r²SCAN+U search for the lowest filling of the orbitals, 2 runs (spin-polarised, light settings): 1.8 min (24 atoms, 4 k-points) and 11 min (12 atoms, 8 k-points) on 4 vCPUs (Intel Xeon).", "r²SCAN+U relaxation, 4 runs (spin-polarised): from 4.3 min (12 atoms, 80 k-points, 2 steps) to 53 min (12 atoms, 48 k-points, 19 steps) on 16 vCPUs (Intel Xeon), summing to 74 min.", "r²SCAN+U single point with band energies, 3 runs (24 atoms, spin-polarised): from 2.9 min (18 k-points, bands at 12 k-points) to 10 min (48 k-points, bands at 93 k-points) on 16 vCPUs (Intel Xeon), summing to 17 min.", "r²SCAN+U+SOC single point with band energies (24 atoms, 18 k-points, bands at 12 k-points): 25 min on 32 vCPUs (Intel Xeon).", "Together these used 44 vCPU-hours."]}}